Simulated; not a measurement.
{"formula": "Cs2ThPo3", "space_group": "C2/m", "property": "electric field gradients and quadrupole couplings", "method": {"name": "r²SCAN+rVV10", "program": "dft", "known_error": "In our tests on 74 crystals, 83 quadrupole couplings of various elements lay typically 10% from the measured ones, and within 25% four times in five, though small ones can be far off."}, "notes": ["The gradients are for atoms at rest. Vzz is the tensor's principal value of largest size. A coupling is the size of eQVzz/h, for the isotope's tabulated quadrupole moment Q (Stone, IAEA, INDC(NDS)-0833, 2021). A site's number counts its element's sites in the structure's order.", "Spin–orbit coupling is left out, which can move the gradients at and beside Th and Po. In our tests it moved some heavy elements' by next to nothing, and Bi's in Bi₂Se₃ by over half.", "The remaining notes are on the crystal's structure and ground state.", "Nearly all the compounds of Po from which the hull is built are copies of like elements' compounds, so a missing competing phase is likelier than usual.", "Without spin–orbit coupling, the gap in r²SCAN+rVV10 of a compound of Pb, Bi or Po can be far wider than the real one, as it is in PbTe and Bi₂Te₃.", "With spin–orbit coupling a gap in r²SCAN+rVV10 is usually too narrow, so it needn't be nearer the real one than the gap without."], "values": {"sites": {"Cs1": {"Vzz_1e21_V_per_m2": -9.72, "asymmetry": 0.37, "Vzz_axis": "at 17° to its shortest bond (to Po)", "isotope": "133Cs", "quadrupole_coupling_size_MHz": 0.806, "highest_NQR_line_MHz": 0.17}, "Cs2": {"Vzz_1e21_V_per_m2": 5.37, "asymmetry": 0.23, "Vzz_axis": "at 64° to its shortest bond (to Po)", "isotope": "133Cs", "quadrupole_coupling_size_MHz": 0.445, "highest_NQR_line_MHz": 0.095}, "Cs3": {"Vzz_1e21_V_per_m2": -7.48, "asymmetry": 0.2, "Vzz_axis": "at 40° to its shortest bond (to Po)", "isotope": "133Cs", "quadrupole_coupling_size_MHz": 0.621, "highest_NQR_line_MHz": 0.132}, "Th": {"Vzz_1e21_V_per_m2": -2.1, "asymmetry": 0.38, "isotope": "229Th", "quadrupole_coupling_size_MHz": 158, "highest_NQR_line_MHz": 46.2}, "Po1": {"Vzz_1e21_V_per_m2": -8.02, "asymmetry": 0.64}, "Po2": {"Vzz_1e21_V_per_m2": -7.71, "asymmetry": 0.22}}}, "structure": {"cell": {"a": 8.59, "b": 14.805, "c": 9.427, "beta": 107.71}, "sites": [["Cs", "2a", 0, 0, 0], ["Cs", "2d", 0, 0.5, 0.5], ["Cs", "4g", 0, 0.3525, 0], ["Th", "4h", 0, 0.1689, 0.5], ["Po", "4i", 0.1878, 0, 0.6979], ["Po", "8j", 0.2384, 0.1906, 0.292]], "relaxed_in": "r²SCAN+rVV10", "starting_structure": "a guess, made by putting other elements into another crystal's structure, with its cell estimated from like compounds, by learned potentials and a fit to DFT's volumes"}, "ground_state": {"method": "r²SCAN+rVV10", "program": "dft", "energy_above_hull_meV_per_atom": 0, "magnetic_order": "none"}, "notes_on_the_results": {"notes": ["We haven't compared a gradient at Th, Po1 and Po2 with measurement, so the known error doesn't cover it."]}, "run_times": {"this_property": ["r²SCAN+rVV10 single point with electric field gradients (12 atoms, 84 k-points): 26 s on 16 vCPUs (Intel Xeon)."]}}